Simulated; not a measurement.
{"formula": "Sr3Ru4Ga4", "space_group": "I-43m", "property": "optical response and colour of a metal", "method": {"name": "r²SCAN", "program": "dft", "known_error": "In our tests on 21 metals, its reflectance near 633 nm missed the measured one by 4 percentage points in the median, but by 19 to 28 in copper, TiN and AuAl₂, and in an earlier test by 38 in VN."}, "notes": ["The spectrum is that of independent particles, without local fields or spin–orbit coupling. The free electrons' damping isn't calculated, but taken as 0.1 eV. The transitions between bands are smeared by 0.1 eV, and their lifetimes, which would smooth peaks and dips, are left out.", "A reflectance is a flat surface's at normal incidence, and the colour is that of its mirror reflection in daylight. They and ε are means over polarisations. The film is free-standing and has that mean ε, and the sunlight is AM1.5G. The sphere is far smaller than the wavelength, and a value for a range is a mean over photon energy. The dip is the lowest clear local minimum from 390 to 750 nm, and its place is only rough.", "The lowest plasmon is taken as the first energy at which ε₁ rises through zero with an ε₂ under 2, or under 5 if that zero is sharp. The strongest peak of energy loss can lie far higher. Over 8 eV ε₁ often grazes zero, so the plasmon can be many eV wide, and another zero could have counted. Its energy hasn't been tested against measurement."], "values": {"unscreened_plasma_energy_of_free_electrons_eV": 1.57, "lowest_plasmon_eV": 12.57, "interband_onset_eV": null, "reflectance_percent": {"450 nm": 38, "550 nm": 51, "633 nm": 61, "650 nm": 62}, "permittivity_at_633_nm": {"ε1": -7.4, "ε2": 12}, "dip_in_reflectance": {"wavelength_nm": 470, "reflectance_percent": 35}, "interband_ε2": {"0.5 eV": 65, "0.75 eV": 68, "1 eV": 48, "1.25 eV": 41, "1.5 eV": 27, "2 eV": 12, "3 eV": 9.8, "5 eV": 5.0}, "plasmonic_quality_−ε1/ε2_at_633_nm": 0.59, "colour_CIELAB": {"L*": 77, "a*": 4, "b*": 15, "C*": 15}, "sunlight_absorbed_by_an_opaque_piece_percent": 41, "daylight_through_a_10_nm_film_percent": 40, "absorption_of_a_small_sphere_in_water_um2_per_um3": {"400 to 700 nm": 24, "700 to 1350 nm": 4.6}, "mean_interband_ε2_from_800_to_2500_nm": 50}, "structure": {"cell": {"a": 7.773}, "sites": [["Sr", "6b", 0, 0.5, 0.5], ["Ru", "8c", 0.12, 0.12, 0.12], ["Ga", "8c", 0.3044, 0.3044, 0.3044]], "relaxed_in": "r²SCAN", "starting_structure": "a calculated one from the Open Quantum Materials Database"}, "ground_state": {"method": "r²SCAN", "program": "dft", "energy_above_hull_meV_per_atom": 6, "magnetic_order": "none"}, "notes_on_the_results": {"notes": ["The mean ε₁ first rises through zero at 2.56 eV, but with an ε₂ of 7.4 that is too damped to count as a plasmon. The lowest zero that is sharp, or has little loss, is the plasmon at 12.57 eV.", "Up to 8 eV, the mean ε₂ of the transitions between bands has a local peak of 11 at 3.5 eV. It is already over 1 at 0.3 eV, the lowest energy that is looked at, so no onset is given. A clear window, in which it stays under 1 just above the plasmon, is looked for only where the plasmon lies under 5 eV.", "Between 0.5 and 5 eV, a small sphere of it in water absorbs with its most prominent peak at 4.36 eV, where its cross-section for each volume is 67 μm² per μm³ and ε is −1.8 + 6.5i. By 5 eV that cross-section has risen further, to 94. The sphere's plasmon needs ε₁ near −3.5 and a small ε₂."]}, "run_times": {"this_property": ["r²SCAN single point with independent-particle optics (11 atoms, 7×7×7 k-mesh, 176 bands, k·p interpolation between the k-points): 87 s on 4 vCPUs (AMD EPYC)."]}}